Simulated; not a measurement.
{"formula": "Ni8Rh", "space_group": "I4/mmm", "property": "magnetic moments under pressure", "method": {"name": "r²SCAN, from cells of slightly less and more volume with the shape and atoms relaxed, at 0 K", "program": "dft", "known_error": "In our tests of r²SCAN on three strongly magnetic metals, the net moment's fall with pressure was within 12% of the measured one in two of them, but three times too small in YFe₂, and in 29 crystals whose d ln m/d ln V was 1 or more, another meta-GGA found no magnetic order in half, and typically differed by a factor of two in the rest."}, "notes": ["The remaining notes are on the crystal's structure and ground state.", "r²SCAN can give a metal moments that are too large, or that the real one lacks, and can choose the wrong order."], "caution": "The crystal's structure or ground state is in some doubt; see the notes after the results.", "structure": {"cell": {"a": 7.483, "c": 3.526}, "sites": [["Ni", "8h", 0.3306, 0.3306, 0], ["Ni", "8i", 0.3358, 0, 0], ["Rh", "2a", 0, 0, 0]], "relaxed_in": "r²SCAN", "starting_structure": "a calculated one from the Alexandria database"}, "values": {"log_moment_slope_with_log_volume": 0.63, "hydrostatic_bulk_modulus_GPa": 223}, "ground_state": {"method": "r²SCAN", "program": "dft", "energy_above_hull_meV_per_atom": 6, "magnetic_order": "ferromagnetic"}, "notes_on_the_results": {"notes": ["With 2% less and more volume (steps of 0.02 in ln V), and the shape and atoms relaxed, in the same magnetic order, the pressure changes by +4.67 and −4.24 GPa, which is a bulk modulus of 223 GPa. Each 1% of volume changes a by 0.33% and c by 0.33%.", "The integral of the spin density's size, which is 0.97 μB per atom, changes by −1.31% when squeezed and by +1.20% when stretched, so d ln m/d ln V is 0.63. The net moment changes by −0.070 and +0.059 μB per formula unit.", "The remaining notes are on the crystal's structure and ground state.", "The ground state leaves out spin–orbit coupling, which is strong on Rh, and can change or remove the moments, and with them the order and any gap."]}, "run_times": {"this_property": ["r²SCAN relaxation in a fixed cell, 7 runs (9 atoms, 1,029 k-points, spin-polarised): from 9 s (1 step) to 18 s (3 steps) on 16 vCPUs (AMD EPYC), summing to 91 s."]}}